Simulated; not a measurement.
{"material": "amorphous SiO₂/largely crystalline HfO₂ with an oxide layer of 75% Ti and 25% Li", "family": "dipole layers between amorphous silica and largely crystalline hafnia", "design": {"dopant": "Li", "codopant": "Ti", "share": 75}, "added_cations_1e14_per_cm2": {"Li": 1.81, "Ti": 5.44}, "method": "Learned potentials made this structure. NEP89 quenched the two films, and PET-MAD relaxed them, and then, with every mass set to 25 u, melted the middle of the stack at 5000 K, held it at 3200 K for 4.5 ps, cooled it to 1400 K in 9 ps and then to 100 K, and relaxed it. r²SCAN at 500 eV (PAW, Γ point, dipole correction) then relaxed it for up to 12 steps, towards 0.12 eV/Å. Atoms tagged 0 stayed where the potentials put them, and those tagged 2 moved as one body. The undoped stacks' and crystalline oxides' values were calculated beforehand in the DFT code, with the same PAW files. A threshold shift is the vacuum step of a blank, which is the same stack with a layer of HfO₂, less this stack's.", "check_against_measurements": "This method missed its check: for six elements, differences between mean shifts were 0.32 V off, where 0.25 was allowed and predicting no change gives 0.44. That supports a large change's direction, and not its size. The other quantities are unchecked. No measured shift was compared for Li. Measured with Ti alone, in other stacks: about +0.25 V for 1 nm of its oxide (Maeng et al., Applied Physics Letters 96, 082905, 2010).", "limits": "There is no silicon channel, gate metal or fixed charge, and the layer was put at the interface by hand. The potentials have no explicit long-range electrostatics. PET-MAD's energies favour large dipoles more than r²SCAN's do, so it probably exaggerates differences between layers. The slab's free faces can set its gap. The melt's height is fixed by an assumed volume for each oxide, which the added thickness mostly repeats.", "note": "This is one small glass. Its step scatters from glass to glass by 0.6 to 1.2 V, depending on the layer, so only the mean of many is a prediction. A state's shares are as the DFT code divides it among the atoms, and another division would give other shares.", "zero_of_the_shifts": "The blank only adds HfO₂ to HfO₂, which should shift nothing, yet its vacuum step lies 0.26 ± 0.05 V from that of the stack with no layer, for an unknown cause. So the zero of these shifts is unsure by about that much, and those from the blank were mostly more negative than the measured ones.", "threshold_shift_of_all_cells_V": {"mean": -0.454, "standard_error": 0.077, "cells": 128, "mean_from_the_stack_with_no_layer": -0.189}, "r2SCAN": {"vacuum_step_hafnia_less_silica_eV": 0.913, "slab_gap_eV": 3.237, "highest_filled_state_shares": {"O": 0.95, "Si": 0.0, "Hf": 0.04, "Ti": 0.0, "Li": 0.0}, "lowest_empty_state_shares": {"O": 0.21, "Si": 0.01, "Hf": 0.01, "Ti": 0.77, "Li": 0.0}, "threshold_shift_V": -1.92, "largest_force_left_eV_per_angstrom": 0.065, "dopants": {"Li": {"effective_coordination_number": 4.1, "oxygen_bond_angstrom": 2.029, "share_of_its_oxygens_on_Si": 0.78, "share_of_its_oxygens_on_Hf": 0.0}, "Ti": {"effective_coordination_number": 4.13, "oxygen_bond_angstrom": 1.855, "share_of_its_oxygens_on_Si": 0.29, "share_of_its_oxygens_on_Hf": 0.62}}, "Si_O_Si_bridges": 44, "oxygens_on_one_Si": 8, "O_O_bonds": 0}, "structure_from_the_learned_potentials": {"cell_angstrom": [10.5, 10.5, 29.0], "elements": "O Si O Si O O O O O O Si O Si O O O O Si O Si O O O Si O O Si O O O O Si Si Si O O Si O Si O O O O O O O Si Si Si O Si O Si Si O Si O O O O Si O Si Si O O O O O O Si O O Hf O O Hf Hf Hf Hf O Hf O O Hf O Hf Hf Hf Hf O Hf O O O Hf O O Hf Hf O O O O O O O O O O O Hf Hf O O O O O Hf O Hf Hf O Hf Hf O O O Hf O O O O O O O Hf O O O O O O O Ti Ti O O Ti Ti O Li Li O Ti O Ti O O O O O O O O", "tags": "011100111010010010100100011001100000111000110001110100000111101111111011211212222112122221111221122112222122121211212221211211122221121111121211111111111111111111111", "positions_angstrom": [[3.092, 1.121, 7.836], [0.201, 8.656, 11.765], [5.432, 5.829, 9.855], [5.809, 9.437, 11.192], [2.183, 6.984, 6.044], [3.866, 6.94, 8.085], [1.638, 2.291, 9.696], [10.361, 7.695, 10.511], [8.447, 9.018, 14.853], [9.058, 6.115, 8.754], [2.783, 10.006, 11.089], [5.565, 9.463, 7.677], [1.804, 0.98, 8.801], [0.542, 5.194, 10.35], [3.583, 2.873, 6.022], [0.832, 9.074, 6.683], [8.778, 1.096, 13.18], [8.568, 6.41, 7.243], [2.087, 10.098, 9.594], [7.041, 9.083, 8.239], [3.903, 4.361, 8.319], [10.357, 7.916, 13.135], [1.005, 6.893, 8.356], [4.42, 4.039, 6.804], [9.868, 6.897, 6.354], [6.125, 8.416, 12.351], [5.392, 0.882, 13.343], [9.535, 0.22, 5.675], [8.294, 2.97, 8.304], [0.321, 1.782, 11.884], [4.202, 9.286, 10.686], [8.001, 0.454, 6.208], [0.483, 0.132, 6.41], [3.167, 1.306, 6.23], [6.786, 10.088, 5.47], [8.024, 4.979, 6.621], [1.828, 5.205, 11.355], [7.48, 5.569, 11.604], [8.575, 4.614, 12.355], [7.524, 7.674, 7.485], [7.779, 2.079, 6.029], [0.487, 0.898, 7.856], [6.735, 9.119, 9.84], [9.827, 5.382, 12.957], [7.997, 10.326, 7.737], [5.934, 3.531, 7.011], [3.774, 6.914, 6.441], [8.08, 2.901, 9.965], [1.733, 2.218, 11.309], [1.782, 9.071, 11.908], [7.532, 3.424, 6.953], [6.586, 3.489, 10.239], [3.947, 5.738, 9.192], [5.308, 9.598, 6.08], [4.627, 8.132, 5.729], [0.841, 7.464, 6.832], [4.285, 0.281, 5.663], [8.468, 1.384, 10.448], [5.509, 2.425, 13.651], [9.787, 9.929, 11.462], [9.419, 0.974, 11.716], [4.343, 5.45, 5.976], [10.456, 6.448, 9.519], [6.118, 4.885, 11.008], [9.015, 3.677, 11.077], [1.714, 6.108, 12.667], [2.224, 3.675, 11.823], [2.938, 5.88, 10.396], [10.347, 10.186, 18.156], [1.712, 0.873, 5.598], [0.381, 6.439, 13.591], [7.923, 3.833, 13.649], [3.654, 3.068, 21.524], [6.278, 8.098, 17.852], [6.627, 6.266, 14.125], [8.854, 8.314, 23.478], [1.031, 8.476, 18.481], [10.151, 3.063, 23.106], [2.24, 8.315, 22.005], [4.903, 3.063, 23.108], [6.374, 10.063, 21.716], [6.314, 1.395, 17.649], [0.002, 2.247, 18.418], [8.903, 6.562, 21.52], [8.772, 9.965, 19.38], [8.854, 1.316, 23.478], [10.151, 6.562, 23.106], [10.152, 10.062, 23.107], [7.488, 1.313, 22.003], [0.522, 5.574, 16.992], [4.865, 8.539, 19.176], [3.665, 3.073, 19.357], [2.24, 4.636, 16.669], [8.903, 10.062, 21.521], [3.605, 8.316, 23.482], [6.332, 4.844, 18.209], [10.08, 7.279, 17.625], [3.604, 4.82, 23.482], [2.238, 4.816, 22.007], [3.598, 6.457, 19.318], [5.162, 4.629, 12.262], [0.795, 4.813, 23.528], [3.604, 1.316, 23.481], [8.854, 4.815, 23.479], [1.126, 6.565, 21.717], [4.986, 4.708, 19.696], [8.904, 3.064, 21.52], [6.048, 8.312, 23.526], [2.07, 6.774, 18.0], [6.376, 3.063, 21.717], [2.5, 4.734, 19.836], [4.902, 10.062, 23.107], [6.68, 8.21, 14.303], [7.612, 8.284, 19.784], [6.047, 1.313, 23.529], [4.939, 3.377, 17.563], [1.125, 3.064, 21.719], [1.126, 10.065, 21.718], [7.489, 4.813, 22.003], [10.096, 4.951, 18.845], [2.238, 1.315, 22.007], [9.006, 6.631, 19.338], [2.475, 8.322, 19.967], [7.488, 8.314, 22.003], [3.755, 10.171, 19.476], [4.997, 6.394, 17.828], [5.057, 1.262, 19.245], [3.654, 10.064, 21.523], [4.902, 6.562, 23.106], [6.374, 6.563, 21.716], [3.654, 6.566, 21.522], [9.672, 4.211, 16.158], [4.352, 4.695, 14.873], [0.796, 8.314, 23.53], [8.048, 1.314, 19.854], [2.462, 1.341, 19.926], [9.068, 3.177, 19.352], [7.552, 6.511, 17.874], [6.753, 4.388, 15.943], [0.796, 1.313, 23.53], [7.729, 4.869, 19.873], [6.047, 4.812, 23.528], [1.458, 0.647, 15.969], [7.569, 3.089, 17.97], [5.948, 4.623, 14.092], [3.262, 0.803, 15.456], [10.157, 8.307, 19.918], [7.208, 10.074, 17.918], [3.549, 3.643, 16.209], [8.22, 3.46, 15.596], [4.83, 0.848, 16.443], [3.978, 8.872, 8.823], [3.819, 3.396, 13.295], [5.776, 0.461, 11.769], [8.2, 0.269, 14.676], [2.719, 2.316, 17.599], [1.284, 1.104, 17.746], [3.987, 0.166, 13.85], [3.017, 2.466, 14.866], [2.842, 1.052, 11.614], [2.446, 9.974, 17.99], [5.763, 8.399, 15.985], [6.49, 10.449, 14.17], [7.916, 1.578, 15.944], [0.62, 6.365, 15.133]]}, "structure_after_r2SCAN": {"cell_angstrom": [10.5, 10.5, 29.0], "elements": "O Si O Si O O O O O O Si O Si O O O O Si O Si O O O Si O O Si O O O O Si Si Si O O Si O Si O O O O O O O Si Si Si O Si O Si Si O Si O O O O Si O Si Si O O O O O O Si O O Hf O O Hf Hf Hf Hf O Hf O O Hf O Hf Hf Hf Hf O Hf O O O Hf O O Hf Hf O O O O O O O O O O O Hf Hf O O O O O Hf O Hf Hf O Hf Hf O O O Hf O O O O O O O Hf O O O O O O O Ti Ti O O Ti Ti O Li Li O Ti O Ti O O O O O O O O", "tags": "011100111010010010100100011001100000111000110001110100000111101111111011211212222112122221111221122112222122121211212221211211122221121111121211111111111111111111111", "positions_angstrom": [[3.092, 1.121, 7.836], [0.226, 8.622, 11.751], [5.433, 5.808, 9.82], [5.793, 9.377, 11.164], [2.183, 6.984, 6.044], [3.866, 6.94, 8.085], [1.602, 2.285, 9.691], [10.377, 7.626, 10.533], [8.269, 8.734, 14.86], [9.058, 6.115, 8.754], [2.786, 9.996, 11.096], [5.565, 9.463, 7.677], [1.804, 0.98, 8.801], [0.555, 5.127, 10.288], [3.583, 2.873, 6.022], [0.832, 9.074, 6.683], [8.75, 0.881, 13.165], [8.568, 6.41, 7.243], [2.088, 10.097, 9.585], [7.041, 9.083, 8.239], [3.903, 4.361, 8.319], [10.35, 7.932, 13.142], [1.005, 6.893, 8.356], [4.42, 4.039, 6.804], [9.868, 6.897, 6.354], [6.056, 8.287, 12.262], [5.342, 0.734, 13.327], [9.535, 0.22, 5.675], [8.294, 2.97, 8.304], [0.254, 1.799, 11.89], [4.193, 9.291, 10.639], [8.001, 0.454, 6.208], [0.483, 0.132, 6.41], [3.167, 1.306, 6.23], [6.786, 10.088, 5.47], [8.024, 4.979, 6.621], [1.809, 5.179, 11.331], [7.391, 5.516, 11.559], [8.486, 4.576, 12.317], [7.524, 7.674, 7.485], [7.779, 2.079, 6.029], [0.487, 0.898, 7.856], [6.749, 9.097, 9.827], [9.698, 5.416, 12.892], [7.997, 10.326, 7.737], [5.934, 3.531, 7.011], [3.774, 6.914, 6.441], [8.063, 2.871, 9.956], [1.672, 2.206, 11.309], [1.808, 9.012, 11.879], [7.532, 3.424, 6.953], [6.552, 3.425, 10.174], [3.947, 5.738, 9.192], [5.308, 9.598, 6.08], [4.627, 8.132, 5.729], [0.841, 7.464, 6.832], [4.285, 0.281, 5.663], [8.446, 1.359, 10.453], [5.429, 2.277, 13.644], [9.868, 9.911, 11.346], [9.401, 0.908, 11.705], [4.343, 5.45, 5.976], [10.463, 6.41, 9.514], [6.061, 4.805, 10.957], [8.988, 3.691, 11.02], [1.625, 6.086, 12.624], [2.186, 3.654, 11.81], [2.931, 5.87, 10.391], [10.07, 9.947, 17.931], [1.712, 0.873, 5.598], [0.291, 6.409, 13.549], [7.829, 3.706, 13.534], [3.339, 2.811, 21.298], [5.99, 7.85, 17.697], [6.452, 6.102, 14.026], [8.539, 8.058, 23.252], [0.743, 8.235, 18.261], [9.836, 2.806, 22.881], [1.925, 8.059, 21.78], [4.588, 2.807, 22.882], [6.06, 9.807, 21.49], [6.099, 1.153, 17.539], [-0.242, 2.014, 18.2], [8.588, 6.306, 21.295], [8.495, 9.708, 19.165], [8.539, 1.06, 23.252], [9.836, 6.306, 22.88], [9.837, 9.806, 22.881], [7.173, 1.057, 21.777], [0.336, 5.314, 16.879], [4.572, 8.28, 19.006], [3.373, 2.822, 19.14], [2.054, 4.35, 16.542], [8.588, 9.806, 21.295], [3.29, 8.06, 23.256], [6.066, 4.61, 18.019], [9.815, 6.996, 17.436], [3.29, 4.564, 23.257], [1.924, 4.56, 21.781], [3.325, 6.203, 19.118], [5.058, 4.459, 12.14], [0.48, 4.557, 23.303], [3.29, 1.06, 23.255], [8.539, 4.559, 23.253], [0.811, 6.309, 21.492], [4.692, 4.454, 19.492], [8.59, 2.807, 21.294], [5.733, 8.056, 23.301], [1.82, 6.539, 17.801], [6.061, 2.806, 21.492], [2.197, 4.467, 19.594], [4.587, 9.806, 22.882], [6.493, 8.037, 14.242], [7.32, 8.031, 19.563], [5.732, 1.057, 23.303], [4.71, 3.116, 17.376], [0.81, 2.807, 21.493], [0.811, 9.809, 21.492], [7.174, 4.557, 21.777], [9.834, 4.699, 18.682], [1.923, 1.058, 21.781], [8.723, 6.381, 19.129], [2.168, 8.092, 19.743], [7.173, 8.058, 21.778], [3.453, 9.915, 19.26], [4.727, 6.148, 17.642], [4.773, 1.002, 19.058], [3.339, 9.808, 21.297], [4.587, 6.306, 22.881], [6.06, 6.307, 21.49], [3.339, 6.31, 21.297], [9.493, 3.976, 15.983], [4.147, 4.485, 14.705], [0.481, 8.057, 23.305], [7.731, 1.069, 19.583], [2.151, 1.079, 19.678], [8.815, 2.937, 19.153], [7.277, 6.273, 17.658], [6.556, 4.16, 15.788], [0.481, 1.056, 23.305], [7.445, 4.616, 19.654], [5.732, 4.556, 23.303], [1.217, 0.415, 15.73], [7.349, 2.876, 17.747], [5.785, 4.45, 14.012], [3.061, 0.576, 15.304], [9.86, 8.072, 19.698], [6.946, 9.806, 17.714], [3.359, 3.38, 16.015], [8.041, 3.208, 15.473], [4.642, 0.622, 16.269], [3.912, 8.911, 8.816], [3.731, 3.207, 13.17], [5.8, 0.39, 11.75], [8.164, 0.005, 14.654], [2.522, 1.986, 17.337], [1.023, 0.849, 17.521], [3.925, -0.032, 13.697], [2.838, 2.222, 14.637], [2.79, 1.05, 11.598], [2.181, 9.707, 17.738], [5.457, 8.203, 15.839], [6.436, 10.28, 14.127], [7.806, 1.328, 15.855], [0.514, 6.214, 15.076]]}, "run_times": ["melt and quench of 2 cells with the learned potential PET-MAD, 64 runs (165 atoms): 2,270 to 5,485 s each on 4 vCPUs (AMD EPYC, Intel Xeon).", "r²SCAN relaxation, 128 runs (165 atoms): 124 to 843 s each on 16 vCPUs (AMD EPYC, Intel Xeon).", "HSE06 single point, 4 runs (165 atoms): 485 to 1,230 s each on 16 vCPUs (AMD EPYC, Intel Xeon)."]}